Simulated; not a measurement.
{"material": "amorphous SiO₂/largely crystalline HfO₂ with an oxide layer of 75% Na and 25% In", "family": "dipole layers between amorphous silica and largely crystalline hafnia", "design": {"dopant": "In", "codopant": "Na", "share": 75}, "added_cations_1e14_per_cm2": {"In": 1.81, "Na": 5.44}, "method": "Learned potentials made this structure. NEP89 quenched the two films, and PET-MAD relaxed them, and then, with every mass set to 25 u, melted the middle of the stack at 5000 K, held it at 3200 K for 4.5 ps, cooled it to 1400 K in 9 ps and then to 100 K, and relaxed it. r²SCAN at 500 eV (PAW, Γ point, dipole correction) then relaxed it for up to 12 steps, towards 0.12 eV/Å. Atoms tagged 0 stayed where the potentials put them, and those tagged 2 moved as one body. The undoped stacks' and crystalline oxides' values were calculated beforehand in the DFT code, with the same PAW files. A threshold shift is the vacuum step of a blank, which is the same stack with a layer of HfO₂, less this stack's.", "check_against_measurements": "This method missed its check: for six elements, differences between mean shifts were 0.32 V off, where 0.25 was allowed and predicting no change gives 0.44. That supports a large change's direction, and not its size. The other quantities are unchecked. No measured shift was compared for In. No measured shift was compared for Na.", "limits": "There is no silicon channel, gate metal or fixed charge, and the layer was put at the interface by hand. The potentials have no explicit long-range electrostatics. PET-MAD's energies favour large dipoles more than r²SCAN's do, so it probably exaggerates differences between layers. The slab's free faces can set its gap. The melt's height is fixed by an assumed volume for each oxide, which the added thickness mostly repeats.", "note": "This is one small glass. Its step scatters from glass to glass by 0.6 to 1.2 V, depending on the layer, so only the mean of many is a prediction. A state's shares are as the DFT code divides it among the atoms, and another division would give other shares.", "zero_of_the_shifts": "The blank only adds HfO₂ to HfO₂, which should shift nothing, yet its vacuum step lies 0.26 ± 0.05 V from that of the stack with no layer, for an unknown cause. So the zero of these shifts is unsure by about that much, and those from the blank were mostly more negative than the measured ones.", "threshold_shift_of_all_cells_V": {"mean": -1.382, "standard_error": 0.087, "cells": 126, "mean_from_the_stack_with_no_layer": -1.115}, "r2SCAN": {"vacuum_step_hafnia_less_silica_eV": -0.647, "slab_gap_eV": 3.568, "highest_filled_state_shares": {"O": 0.94, "Si": 0.0, "Hf": 0.04, "Na": 0.0, "In": 0.01}, "lowest_empty_state_shares": {"O": 0.46, "Si": 0.01, "Hf": 0.47, "Na": 0.01, "In": 0.05}, "threshold_shift_V": -1.028, "largest_force_left_eV_per_angstrom": 0.082, "dopants": {"In": {"effective_coordination_number": 4.86, "oxygen_bond_angstrom": 2.13, "share_of_its_oxygens_on_Si": 0.2, "share_of_its_oxygens_on_Hf": 0.8}, "Na": {"effective_coordination_number": 4.16, "oxygen_bond_angstrom": 2.396, "share_of_its_oxygens_on_Si": 0.77, "share_of_its_oxygens_on_Hf": 0.32}}, "Si_O_Si_bridges": 43, "oxygens_on_one_Si": 10, "O_O_bonds": 0}, "structure_from_the_learned_potentials": {"cell_angstrom": [10.5, 10.5, 29.0], "elements": "O O O Si O O O Si Si Si O O O O Si O O O O O O O O O O Si Si O O O Si Si O Si O O Si O O O Si Si Si O Si O O Si O O O O O O O O Si O Si O O Si Si O Si O Si Si O Si O O O Hf O O Hf O O Hf O O O Hf O O Hf Hf Hf O O Hf Hf O O O Hf Hf O O O O O O O Hf O Hf Hf Hf O O O O O O O Hf O O Hf O O Hf O Hf O O O Hf Hf O Hf O O O O O O O O Hf Hf O O O O Na Na O In Na Na O Na O Na In", "tags": "10011101101011011000001010011010111000100000101001110010001011000011011122122111111212222111221121222212211112121222111122112111111121211222212111111111111111", "positions_angstrom": [[10.012, 2.128, 13.447], [8.244, 7.063, 5.365], [1.873, 1.411, 7.184], [3.235, 2.93, 13.776], [9.427, 4.604, 15.795], [2.2, 6.165, 10.361], [1.326, 9.439, 7.453], [7.257, 5.937, 11.315], [0.194, 3.112, 9.526], [7.905, 9.722, 8.66], [6.002, 2.934, 11.769], [9.821, 8.393, 6.643], [8.362, 5.16, 12.114], [0.954, 5.811, 12.762], [4.308, 3.884, 6.573], [0.832, 0.255, 11.94], [3.867, 4.035, 10.726], [9.495, 9.501, 8.99], [7.973, 9.884, 5.45], [5.726, 4.216, 5.85], [7.394, 2.097, 5.717], [3.8, 10.243, 7.678], [4.935, 2.572, 16.45], [7.485, 3.846, 7.767], [7.442, 5.744, 9.668], [7.238, 3.66, 6.154], [0.405, 1.994, 6.933], [0.0, 2.482, 10.986], [5.726, 5.625, 11.718], [1.698, 5.361, 7.92], [4.208, 8.366, 12.524], [2.68, 9.256, 8.301], [1.783, 3.396, 9.333], [1.832, 9.616, 11.405], [6.933, 9.848, 12.678], [7.784, 0.582, 7.78], [1.443, 4.853, 6.39], [3.001, 4.612, 5.879], [4.058, 4.21, 13.223], [8.394, 4.509, 5.375], [8.338, 4.94, 8.624], [3.43, 1.327, 7.574], [1.965, 6.646, 8.859], [0.536, 7.417, 8.916], [6.74, 8.932, 11.382], [4.382, 4.26, 8.177], [9.62, 4.346, 9.503], [0.031, 8.687, 8.046], [7.431, 8.528, 7.622], [2.32, 9.714, 9.845], [3.17, 9.654, 12.353], [5.159, 8.544, 11.206], [0.649, 3.451, 6.297], [0.347, 5.81, 5.586], [7.096, 9.785, 10.031], [4.195, 2.248, 6.486], [9.213, 5.822, 5.901], [9.158, 5.789, 7.528], [5.026, 4.153, 11.868], [9.852, 1.128, 6.053], [7.596, 7.555, 11.47], [0.619, 1.833, 12.347], [8.248, 0.815, 6.226], [3.086, 7.684, 8.241], [8.273, 8.459, 6.206], [10.147, 2.132, 8.329], [1.878, 6.709, 11.886], [3.438, 3.471, 9.329], [3.798, 1.894, 9.046], [5.566, 1.766, 15.22], [1.121, 8.171, 11.617], [3.303, 7.027, 12.566], [9.33, 0.988, 21.359], [5.407, 9.824, 22.06], [0.961, 9.395, 16.753], [4.133, 2.682, 23.258], [5.606, 6.145, 21.747], [9.753, 0.392, 18.693], [9.724, 7.791, 20.869], [3.181, 5.027, 19.491], [1.76, 6.506, 19.709], [9.466, 5.641, 19.207], [2.138, 2.324, 12.722], [3.026, 7.707, 23.004], [7.191, 5.726, 18.126], [1.238, 4.358, 21.564], [5.5, 2.612, 21.717], [7.96, 0.945, 22.895], [0.569, 6.354, 21.547], [4.387, 0.234, 18.772], [10.028, 1.323, 16.257], [6.663, 9.22, 14.688], [2.786, 4.361, 22.867], [3.587, 9.662, 23.452], [9.053, 3.757, 21.079], [7.451, 6.559, 20.803], [0.168, 2.556, 21.824], [9.514, 9.791, 16.869], [6.205, 8.093, 22.549], [7.055, 5.932, 23.245], [3.992, 4.265, 21.222], [6.52, 4.33, 21.34], [4.369, 1.752, 14.036], [8.92, 9.466, 22.858], [1.332, 8.302, 22.094], [8.174, 7.608, 19.216], [4.906, 5.925, 19.696], [2.686, 0.932, 19.455], [0.131, 2.178, 18.065], [8.181, 7.566, 22.419], [3.372, 2.996, 19.111], [9.329, 2.615, 23.377], [9.39, 7.908, 17.669], [1.655, 2.691, 23.43], [1.756, 6.116, 23.308], [1.31, 0.699, 21.889], [1.57, 9.684, 19.602], [7.747, 4.317, 19.465], [1.247, 6.668, 16.853], [6.258, 8.264, 18.873], [10.417, 9.795, 21.296], [4.06, 7.735, 21.346], [1.078, 3.996, 17.674], [7.882, 0.917, 19.396], [6.344, 0.002, 23.635], [5.48, 9.581, 17.62], [6.588, 2.582, 19.64], [0.934, 2.143, 19.912], [5.608, 0.156, 15.633], [1.849, 8.175, 18.082], [3.172, 3.2, 17.089], [3.749, 8.223, 17.618], [8.092, 4.258, 22.743], [8.789, 2.902, 18.425], [6.623, 0.883, 21.331], [8.15, 9.482, 20.186], [2.476, 3.316, 15.135], [6.854, 2.697, 23.226], [9.485, 5.991, 22.755], [4.01, 0.885, 21.381], [4.211, 5.973, 23.266], [10.268, 5.52, 17.372], [2.885, 1.081, 23.028], [2.087, 1.434, 17.536], [3.717, 5.131, 17.474], [8.57, 9.395, 15.174], [5.036, 8.339, 13.852], [8.172, 2.87, 11.992], [9.906, 6.401, 10.884], [6.142, 8.068, 16.235], [8.952, 2.694, 15.171], [9.547, 5.766, 13.868], [1.64, 0.579, 15.413], [7.32, 0.05, 17.725], [2.413, 5.839, 14.829], [7.011, 2.231, 14.706], [5.068, 0.942, 11.813], [5.34, 6.597, 17.706]]}, "structure_after_r2SCAN": {"cell_angstrom": [10.5, 10.5, 29.0], "elements": "O O O Si O O O Si Si Si O O O O Si O O O O O O O O O O Si Si O O O Si Si O Si O O Si O O O Si Si Si O Si O O Si O O O O O O O O Si O Si O O Si Si O Si O Si Si O Si O O O Hf O O Hf O O Hf O O O Hf O O Hf Hf Hf O O Hf Hf O O O Hf Hf O O O O O O O Hf O Hf Hf Hf O O O O O O O Hf O O Hf O O Hf O Hf O O O Hf Hf O Hf O O O O O O O O Hf Hf O O O O Na Na O In Na Na O Na O Na In", "tags": "10011101101011011000001010011010111000100000101001110010001011000011011122122111111212222111221121222212211112121222111122112111111121211222212111111111111111", "positions_angstrom": [[10.166, 2.106, 13.471], [8.244, 7.063, 5.365], [1.873, 1.411, 7.184], [3.428, 2.775, 13.806], [9.686, 4.428, 15.821], [2.231, 6.152, 10.35], [1.326, 9.439, 7.453], [7.317, 5.891, 11.324], [0.216, 3.106, 9.538], [7.905, 9.722, 8.66], [6.093, 2.894, 11.687], [9.821, 8.393, 6.643], [8.441, 5.122, 12.105], [1.075, 5.736, 12.769], [4.308, 3.884, 6.573], [0.909, 0.223, 11.924], [3.912, 4.027, 10.732], [9.495, 9.501, 8.99], [7.973, 9.884, 5.45], [5.726, 4.216, 5.85], [7.394, 2.097, 5.717], [3.8, 10.243, 7.678], [5.179, 2.427, 16.456], [7.485, 3.846, 7.767], [7.446, 5.73, 9.672], [7.238, 3.66, 6.154], [0.405, 1.994, 6.933], [0.121, 2.482, 11.013], [5.795, 5.577, 11.753], [1.698, 5.361, 7.92], [4.298, 8.332, 12.56], [2.68, 9.256, 8.301], [1.802, 3.41, 9.316], [1.908, 9.573, 11.425], [7.079, 9.783, 12.69], [7.784, 0.582, 7.78], [1.443, 4.853, 6.39], [3.001, 4.612, 5.879], [4.194, 4.088, 13.238], [8.394, 4.509, 5.375], [8.338, 4.94, 8.624], [3.43, 1.327, 7.574], [1.965, 6.646, 8.859], [0.536, 7.417, 8.916], [6.827, 8.885, 11.392], [4.382, 4.26, 8.177], [9.63, 4.331, 9.495], [0.031, 8.687, 8.046], [7.431, 8.528, 7.622], [2.35, 9.693, 9.854], [3.246, 9.606, 12.369], [5.246, 8.509, 11.241], [0.649, 3.451, 6.297], [0.347, 5.81, 5.586], [7.116, 9.766, 10.041], [4.195, 2.248, 6.486], [9.213, 5.822, 5.901], [9.158, 5.789, 7.528], [5.103, 4.096, 11.849], [9.852, 1.128, 6.053], [7.675, 7.507, 11.46], [0.757, 1.797, 12.361], [8.248, 0.815, 6.226], [3.086, 7.684, 8.241], [8.273, 8.459, 6.206], [10.147, 2.132, 8.329], [1.973, 6.665, 11.898], [3.455, 3.469, 9.338], [3.798, 1.894, 9.046], [5.806, 1.616, 15.233], [1.206, 8.125, 11.652], [3.409, 6.981, 12.556], [9.774, 0.805, 21.415], [5.85, 9.642, 22.116], [1.259, 9.185, 16.803], [4.576, 2.499, 23.314], [6.049, 5.962, 21.803], [10.079, 0.14, 18.739], [10.155, 7.642, 20.901], [3.632, 4.863, 19.567], [2.19, 6.321, 19.774], [9.867, 5.458, 19.266], [2.304, 2.212, 12.749], [3.47, 7.525, 23.06], [7.62, 5.514, 18.151], [1.682, 4.175, 21.62], [5.943, 2.429, 21.773], [8.403, 0.762, 22.952], [1.012, 6.172, 21.603], [4.779, 0.039, 18.83], [10.342, 1.108, 16.288], [6.888, 9.067, 14.685], [3.229, 4.178, 22.923], [4.03, 9.48, 23.508], [9.484, 3.568, 21.128], [7.888, 6.363, 20.862], [0.611, 2.373, 21.88], [9.803, 9.585, 16.887], [6.649, 7.911, 22.605], [7.498, 5.75, 23.301], [4.436, 4.082, 21.278], [6.964, 4.148, 21.396], [4.6, 1.618, 14.044], [9.364, 9.284, 22.914], [1.775, 8.12, 22.15], [8.542, 7.412, 19.267], [5.379, 5.714, 19.73], [3.084, 0.761, 19.512], [0.477, 1.932, 18.123], [8.624, 7.384, 22.475], [3.695, 2.834, 19.16], [9.772, 2.432, 23.433], [9.688, 7.698, 17.666], [2.098, 2.508, 23.486], [2.2, 5.934, 23.364], [1.754, 0.516, 21.945], [1.943, 9.51, 19.647], [8.144, 4.113, 19.533], [1.56, 6.458, 16.909], [6.634, 8.022, 18.824], [10.861, 9.612, 21.352], [4.503, 7.552, 21.402], [1.354, 3.761, 17.653], [8.219, 0.681, 19.453], [6.787, -0.181, 23.691], [5.8, 9.365, 17.646], [6.964, 2.39, 19.706], [1.297, 1.933, 19.956], [5.888, 0.013, 15.67], [2.181, 7.979, 18.127], [3.42, 3.056, 17.133], [4.071, 8.045, 17.667], [8.536, 4.076, 22.799], [9.155, 2.696, 18.473], [7.067, 0.701, 21.387], [8.382, 9.257, 20.268], [2.705, 3.144, 15.184], [7.297, 2.515, 23.282], [9.928, 5.808, 22.811], [4.453, 0.703, 21.438], [4.654, 5.79, 23.322], [10.559, 5.325, 17.396], [3.329, 0.899, 23.084], [2.449, 1.23, 17.594], [4.07, 4.955, 17.534], [8.793, 9.239, 15.197], [5.127, 8.345, 13.887], [8.242, 2.825, 12.171], [9.97, 6.431, 10.933], [6.404, 7.859, 16.187], [9.205, 2.497, 15.29], [9.691, 5.539, 13.877], [2.004, 0.34, 15.502], [7.65, -0.159, 17.763], [2.577, 5.685, 14.821], [7.252, 2.096, 14.713], [5.279, 0.867, 11.859], [5.746, 6.363, 17.706]]}, "run_times": ["melt and quench of 2 cells with the learned potential PET-MAD, 64 runs (158 atoms): 2,750 to 7,012 s each on 4 vCPUs (AMD EPYC, Intel Xeon).", "r²SCAN relaxation, 126 runs (158 atoms): 117 to 786 s each on 16 vCPUs (AMD EPYC, Intel Xeon).", "HSE06 single point, 4 runs (158 atoms): 365 to 646 s each on 16 vCPUs (AMD EPYC)."]}